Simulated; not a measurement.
{"formula": "CuAlTe2", "space_group": "Pm", "property": "Seebeck coefficient against doping and temperature", "of": {"carriers": "electrons"}, "method": {"name": "Boltzmann equation at a constant relaxation time, on HSE06's bands with spin–orbit coupling, as our own script fitted them to its levels and r²SCAN's", "program": "The DFT code and BoltzTraP2 26.3.1", "known_error": "In our tests on 16 doped crystals with gaps under 1 eV in r²SCAN, it missed 66 measured coefficients by 20 μV/K in the median, and nine in ten by under 70."}, "notes": ["Each mass is that of one parabolic band with as many electrons and the same conductivity or Seebeck coefficient.", "The values without an axis are for grains of all orientations side by side. In so low a symmetry the axes are the conductivity's principal ones, which are found anew at each doping and temperature.", "While one sign of carrier conducts, the coefficient depends on how the relaxation time changes with energy, and not on its length. The second set of values has scattering in proportion to the density of states, which in doped crystals missed measurements by more, nearly always falling short, and sometimes had the wrong sign.", "Doping only moves the Fermi level in the static crystal's bands, which is crude at 10²¹ per cm³. Phonon drag and polarons are left out, and whether the crystal can be so doped or so heated isn't calculated.", "The remaining notes are on the crystal's structure and ground state.", "r²SCAN+rVV10 puts Cu's and Ag's filled d levels too high, so such a compound's gap is typically 0.6 to 1.1 eV too narrow, and can close.", "With spin–orbit coupling a gap in r²SCAN+rVV10 is usually too narrow, so it needn't be nearer the real one than the gap without."], "structure": {"cell": {"a": 4.091, "b": 4.085, "c": 6.309, "beta": 90.81}, "sites": [["Cu", "1a", 0, 0, 0], ["Al", "1b", 0.4561, 0.5, 0.9987], ["Te", "1a", 0.4845, 0, 0.7301], ["Te", "1b", 0.9565, 0.5, 0.2677]], "relaxed_in": "r²SCAN+rVV10", "starting_structure": "a calculated one from the Alexandria database"}, "values": {"net_doping_per_cm3": [1e+18, 1e+19, 1e+20, 1e+21], "seebeck_coefficient_microvolt_per_K": {"300 K": [-438, -248, -97, -36], "600 K": [-546, -351, -173, -71], "900 K": [-616, -419, -234, -106]}, "seebeck_coefficient_with_scattering_by_density_of_states_microvolt_per_K": {"300 K": [-376, -188, -59, -14], "600 K": [-475, -280, -112, -25], "900 K": [-534, -338, -155, -39]}, "seebeck_coefficient_by_axis_microvolt_per_K": {"best conducting": {"300 K": [-425, -235, -89, -35], "600 K": [-530, -335, -162, -70], "900 K": [-601, -405, -222, -104]}, "second": {"300 K": [-458, -268, -108, -38], "600 K": [-566, -370, -187, -75], "900 K": [-633, -436, -248, -110]}, "third": {"300 K": [-450, -259, -101, -35], "600 K": [-555, -359, -176, -69], "900 K": [-620, -423, -234, -101]}}, "conductivity_over_relaxation_time_1e18_per_ohm_m_s": {"300 K": [0.059, 0.59, 6.0, 56], "600 K": [0.059, 0.59, 5.9, 56], "900 K": [0.058, 0.58, 5.8, 55]}, "conductivity_over_relaxation_time_by_axis_1e18_per_ohm_m_s": {"best conducting": {"300 K": [0.096, 0.94, 8.4, 68], "600 K": [0.085, 0.85, 8.0, 67], "900 K": [0.078, 0.78, 7.5, 66]}, "second": {"300 K": [0.044, 0.45, 5.5, 63], "600 K": [0.052, 0.52, 5.6, 62], "900 K": [0.056, 0.56, 5.8, 61]}, "third": {"300 K": [0.037, 0.37, 4.1, 38], "600 K": [0.04, 0.4, 4.1, 38], "900 K": [0.041, 0.41, 4.1, 37]}}, "undoped_seebeck_coefficient_microvolt_per_K": {"600 K": -60, "900 K": -101}, "undoped_seebeck_coefficient_with_scattering_by_density_of_states_microvolt_per_K": {"600 K": 172, "900 K": -3}, "undoped_seebeck_coefficient_by_axis_microvolt_per_K": {"best conducting": {"600 K": 387, "900 K": 160}, "second": {"600 K": -600, "900 K": -404}, "third": {"600 K": -106, "900 K": -137}}, "undoped_conductivity_over_relaxation_time_1e18_per_ohm_m_s": {"600 K": 1.2e-05, "900 K": 0.0016}, "undoped_conductivity_over_relaxation_time_by_axis_1e18_per_ohm_m_s": {"best conducting": {"600 K": 1.5e-05, "900 K": 0.0021}, "second": {"600 K": 1.2e-05, "900 K": 0.0017}, "third": {"600 K": 7.8e-06, "900 K": 0.0011}}, "undoped_carriers_of_each_sign_per_cm3": {"600 K": 100000000000000.0, "900 K": 1.5e+16}, "fermi_level_above_the_conduction_band_bottom_eV": {"300 K": [-0.06, 0.0, 0.11, 0.41], "600 K": [-0.19, -0.06, 0.09, 0.4], "900 K": [-0.34, -0.16, 0.05, 0.38]}, "conductivity_mass_in_electron_masses": {"300 K": [0.48, 0.48, 0.47, 0.5], "600 K": [0.48, 0.48, 0.48, 0.51], "900 K": [0.48, 0.48, 0.49, 0.52]}, "seebeck_mass_in_electron_masses": {"300 K": [0.65, 0.67, 0.75, 1.2], "600 K": [0.75, 0.76, 0.81, 1.2], "900 K": [0.86, 0.87, 0.92, 1.3]}, "highest_power_factor_over_relaxation_time_1e10_W_per_m_K2_s": {"300 K": 7.6, "600 K": 28, "900 K": 61}, "doping_at_that_power_factor_per_cm3": {"300 K": 8e+20, "600 K": 1e+21, "900 K": 1e+21}, "seebeck_coefficient_at_that_power_factor_microvolt_per_K": {"300 K": -40, "600 K": -71, "900 K": -106}, "with_a_coefficient_of_at_least_100_microvolt_per_K": {"highest_power_factor_over_relaxation_time_1e10_W_per_m_K2_s": {"300 K": 5.7, "600 K": 24}, "doping_at_that_power_factor_per_cm3": {"300 K": 8e+19, "600 K": 4e+20}, "seebeck_coefficient_at_that_power_factor_microvolt_per_K": {"300 K": -108, "600 K": -100}}, "gap_of_these_bands_eV": 1.3}, "ground_state": {"method": "r²SCAN+rVV10", "program": "dft", "energy_above_hull_meV_per_atom": 55, "magnetic_order": "none"}, "notes_on_the_results": {"notes": ["The bands are r²SCAN's, corrected by a fit to HSE06's own levels at 67 k-points. Near the edges the fit misses a point that is left out of it by about 4 meV, on average.", "The bands have a gap of 1.30 eV, against a gap of 0.95 eV in r²SCAN with spin–orbit coupling.", "Within 0.3 eV of their bottom, the conduction bands have minima at the zone-boundary point k = (0.5, 0.5, 0) (one valley), at Γ (one valley, 0.05 eV higher), at the zone-boundary point k = (0.5, 0, −0.5) (one valley, 0.26 eV higher) and at the zone-boundary point k = (0, 0.5, 0.5) (one valley, 0.29 eV higher). Here k is in the reciprocal axes of the conventional cell. Valleys with a barrier of under 15 meV between them count as one. Where two bands cross, the interpolation can make the crossing look like a valley.", "The sums count the calculated bands' states within 1.2 eV of the band edges, with BoltzTraP2's limit on the Fermi function's argument (fd._FD_XMAX) set to 60. For the second set, our script finds the mean squared velocity at each energy in bins of 0.005 meV, on up to eight randomly shifted k-meshes.", "BoltzTraP2 interpolated the bands from 576 k-points that symmetry leaves distinct, and misses further points near the edges by about 1 meV. As a check, the sums were repeated with those further points in the interpolation, with other random shifts. That changes the given tables of Seebeck coefficients and conductivities by 5% or less, with a coefficient's size taken as at least 86 μV/K and at most 500.", "The undoped values hang on the gap, and the coefficient above all on the assumption that electrons and holes have the same relaxation time. At 600 K the two sets disagree even in its sign, so the bands alone don't settle it. At 600 and 900 K they hold only for a perfect crystal, since a real one's defects can outnumber so few carriers. At 300 K so few carriers cross the gap that they aren't given.", "The highest power factor is sought among the dopings of 10¹⁷ to 10²¹ per cm³ that give the coefficient the carriers' own sign, and leave the Fermi level within 0.5 eV of the gap. At 600 and 900 K it is still rising at one of those limits. At 300 and 600 K its coefficient is under 100 μV/K in size, so the carriers' own conduction of heat would leave a poor thermoelectric.", "The remaining notes are on the crystal's structure and ground state.", "The crystal lies 55 meV per atom above another structure of this formula, a measured one (COD 1542203) in space group I-42d."]}, "run_times": {"this_property": ["r²SCAN single point, 2 runs (4 atoms): 8 s (90 k-points) and 15 s (360 k-points) on 4 vCPUs (AMD EPYC).", "r²SCAN single point with band energies, 2 runs (4 atoms, 90 k-points): 9 s (bands at 36 k-points) and 11 s (bands at 180 k-points) on 4 vCPUs (AMD EPYC).", "r²SCAN+SOC single point with band energies, 5 runs (4 atoms, 90 k-points): from 7 s (bands at 112 k-points) to 24 s (bands at 147 k-points) on 16 vCPUs, summing to 70 s.", "r²SCAN+SOC single point with band energies, 2 runs (4 atoms, 90 k-points): 15 s (bands at 11 k-points) and 19 s (bands at 24 k-points) on 4 vCPUs (Intel Xeon).", "Gaussian-process model of a hybrid's correction to the bands, 3 runs: 2 to 3 s each on 4 vCPUs (AMD EPYC), summing to 7 s.", "HSE06+SOC single point with band energies, 2 runs (4 atoms, 75 k-points, light settings): 36 s (bands at 24 k-points) and 98 s (bands at 19 k-points) on 16 vCPUs.", "BoltzTraP2, band interpolation and Boltzmann transport, 2 runs (4 atoms, 12 bands): 15 s (576 irreducible k-points) and 18 s (612 irreducible k-points) on 4 vCPUs (AMD EPYC).", "BoltzTraP2, band interpolation and search for valleys (4 atoms, 12 bands, 576 irreducible k-points): 8 s on 4 vCPUs (AMD EPYC).", "Together these used 63 vCPU-minutes."]}}